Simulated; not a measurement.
{"formula": "C24H38N8O8", "space_group": "P-1", "property": "spin–orbit splittings at the band edges", "method": {"name": "r²SCAN with spin–orbit coupling", "program": "dft", "known_error": "In our tests on 11 semiconductors with no atom heavier than tellurium, r²SCAN's split-off energies were typically 5% under the measured ones (in Carrier and Wei, arXiv:cond-mat/0403409), while its gaps are usually too narrow, and its spin splittings have had only one test against measurement (Sakano et al., arXiv:1205.3005)."}, "notes": ["The bands, and so the gap, were made self-consistent with spin–orbit coupling, with no atom moved.", "The crystal has an inversion, which with time reversal keeps every level twofold, so no band's spins are split.", "Coordinates of k are in the reciprocal axes of the conventional cell.", "The remaining notes are on the crystal's structure and ground state.", "In a crystal of molecules, the gap in r²SCAN+rVV10 was typically 35 to 45% narrower than by G₀W₀ in our tests."], "structure": {"cell": {"a": 6.511, "b": 10.275, "c": 11.253, "alpha": 70.76, "beta": 77.26, "gamma": 77.07}, "sites": [["C", "2i", 0.0087, 0.0614, 0.3684], ["C", "2i", 0.016, 0.1323, 0.2278], ["C", "2i", 0.1758, 0.9871, 0.5567], ["C", "2i", 0.1844, 0.0479, 0.4263], ["C", "2i", 0.1719, 0.8247, 0.1557], ["C", "2i", 0.2066, 0.6808, 0.1468], ["C", "2i", 0.2414, 0.6508, 0.5351], ["C", "2i", 0.2594, 0.5966, 0.6615], ["C", "2i", 0.2354, 0.5039, 0.0701], ["C", "2i", 0.2558, 0.4509, 0.1956], ["C", "2i", 0.2604, 0.4276, 0.5813], ["C", "2i", 0.2623, 0.2857, 0.575], ["H", "2i", 0.001, 0.8656, 0.1699], ["H", "2i", 0.0999, 0.2645, 0.5902], ["H", "2i", 0.1792, 0.7209, 0.9547], ["H", "2i", 0.2303, 0.7584, 0.4771], ["H", "2i", 0.2476, 0.8929, 0.0682], ["H", "2i", 0.2664, 0.6451, 0.7317], ["H", "2i", 0.2541, 0.2137, 0.9983], ["H", "2i", 0.2422, 0.4521, 0], ["H", "2i", 0.2417, 0.5559, 0.3388], ["H", "2i", 0.2406, 0.8261, 0.2351], ["H", "2i", 0.2832, 0.3802, 0.7759], ["H", "2i", 0.2786, 0.3443, 0.2547], ["H", "2i", 0.3117, 0.9766, 0.602], ["H", "2i", 0.3271, 0.0857, 0.3676], ["H", "2i", 0.3546, 0.1491, 0.8858], ["H", "2i", 0.3479, 0.2056, 0.6465], ["H", "2i", 0.3267, 0.9501, 0.8195], ["H", "2i", 0.3391, 0.277, 0.481], ["H", "2i", 0.4369, 0.0552, 0.1703], ["O", "2i", 0.1561, 0.8415, 0.8167], ["O", "2i", 0.1906, 0.1648, 0.1627], ["O", "2i", 0.3136, 0.2375, 0.9072], ["O", "2i", 0.4244, 1.0061, 0.826], ["N", "2i", 0.2054, 0.647, 0.0421], ["N", "2i", 0.2425, 0.5449, 0.4859], ["N", "2i", 0.238, 0.5625, 0.2411], ["N", "2i", 0.2713, 0.455, 0.6889]], "relaxed_in": "r²SCAN+rVV10", "starting_structure": "a measured one from the Crystallography Open Database"}, "values": {"r²SCAN_gap_without_the_coupling_eV": 2.65, "r²SCAN_gap_with_the_coupling_eV": 2.65, "valence_top_at": "zone-boundary point k = (0.5, 0.5, 0.5)", "conduction_bottom_at": "zone-boundary point k = (0, 0, 0.5)", "valence_spin_splitting_meV": 0, "valence_spin_splitting_coefficient_α_eV_Å": 0, "conduction_spin_splitting_meV": 0, "conduction_spin_splitting_coefficient_α_eV_Å": 0}, "ground_state": {"method": "r²SCAN+rVV10", "program": "dft", "energy_above_hull_meV_per_atom": 127, "magnetic_order": "none"}, "notes_on_the_results": {"notes": ["Without the coupling, neither edge is a threefold level that lies clear of the other bands, so no split-off energy is given.", "The remaining notes are on the crystal's structure and ground state.", "Its volume ends 8% smaller than in the measured structure from which it began. The calculation leaves out thermal and zero-point expansion."]}, "run_times": {"this_property": ["r²SCAN single point, 2 runs (78 atoms): 8 s (18 k-points) and 24 s (72 k-points) on 16 vCPUs (AMD EPYC).", "r²SCAN single point with band energies, 2 runs (78 atoms, 18 k-points): 22 s (bands at 59 k-points) and 23 s (bands at 66 k-points) on 16 vCPUs (AMD EPYC).", "r²SCAN+SOC single point with band energies (78 atoms, 18 k-points, with a search for the band edges over many further k-points): 34 s on 16 vCPUs (AMD EPYC).", "Together these used 30 vCPU-minutes."]}}